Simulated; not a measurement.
{"formula": "BaTiO3", "space_group": "P4mm", "property": "the band gap as a Kohn–Sham gap plus an explicit derivative discontinuity", "method": {"name": "the GLLB-SC potential, starting from the crystal as relaxed in r²SCAN", "program": "GPAW 26.7.0", "run_in": "GLLB-SC", "in_general": "Kuisma and colleagues' potential (2010) models exact exchange, and jumps when an electron is added. It runs self-consistently on the ground state's structure, in any antiferromagnetic order, without spin–orbit coupling. Against measured gaps (Tran and Blaha's list, 2017), at measured cells, ours err by 0.35 eV without bias for 29 common s–p semiconductors. They average 0.8 eV too high for 19 wide-gap insulators, and 0.9 too low for four copper(I) compounds. GPAW gives the levels and the discontinuity, and our own scripts find the band edges. Any check in JDFTx uses pseudopotentials from an atomic solver of our own, since it can't read GPAW's files."}, "structure": {"cell": {"a": 3.972, "c": 4.113}, "sites": [["Ba", "1a", 0, 0, 0], ["Ti", "1b", 0.5, 0.5, 0.4819], ["O", "1b", 0.5, 0.5, 0.0391], ["O", "2c", 0.5, 0, 0.5221]], "relaxed_in": "r²SCAN", "starting_structure": "a measured one from the Crystallography Open Database"}, "values": {"band_gap_in_GLLB-SC_in_eV": 3.82, "excess_of_the_least_direct_gap_over_the_band_gap_in_GLLB-SC_in_eV": 0.33}, "notes_on_the_results": {"notes": ["Band gap in GLLB-SC, by GPAW, on the structure that r²SCAN gave: 3.82 eV, indirect, from A to Γ. The least direct gap is 4.16 eV, at Γ.", "The Kohn–Sham levels lie 3.02 eV apart, and the derivative discontinuity raises the empty ones by 0.80 eV.", "Band gap in r²SCAN itself, by our DFT code in the ground state: 2.23 eV, indirect, from A to Γ."]}, "run_times": {"this_calculation": ["GPAW, GLLB-SC ground state and band-edge search (5 atoms, 128 k-points): 28 s on 16 vCPUs (AMD EPYC)."]}}